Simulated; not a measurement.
{"formula": "TaMnCoIr", "space_group": "Pmmm", "property": "orbital make-up of the electronic states", "method": {"name": "r²SCAN, with Löwdin's projections of the states", "program": "our DFT code", "known_error": "In our tests on 61 crystals, our DFT code and VASP agreed within 0.05 eV on a centre and 1 point on a share nine times in ten, but another choice of orbitals often changes a share by 10 to 60% of itself, and typically moves a centre by 0.1 eV, or by 0.3 for an early metal's d and 0.7 for a metal's p."}, "notes": ["Our DFT code projects the states on free atoms' orbitals, made orthogonal by Löwdin's method, and our own script averages over energy, so counts and shares are approximate.", "A shell's centre is the mean energy of the middle 80% of its filled states, over all its element's atoms, and its marks are the means around their 10% and 90% points. Its count includes its share of the bonds, so a formally empty shell has one too.", "Energies are from the Fermi level, and states are counted down to −12 eV, or −17 for Ta 5d. A shell may have gaps between its marks, so its centre is a mean and needn't be a level. Weight in a distant band can pull a mark far out, and the centre too.", "Densities of states are of both spins, and are converged to about 5%, except beside narrow peaks and in dips. Those at the Fermi level are averaged over about 0.1 eV, so beside a steep edge they take in its tail.", "The rest of the states lies in shells that aren't named, such as most elements' outer s, or in no orbital, as between the atoms. Most metals' empty p shells aren't projected on, so their neighbours' counts and shares take in part of that weight.", "These states are calculated without spin–orbit coupling, which would split Ir 5d and Ta 5d.", "The remaining notes are on the crystal's structure and ground state.", "r²SCAN puts the magnetic metals Cr, Fe and Co too low in energy beside many of their compounds, so one that has been made can seem unstable, most of all where that element is among its competing phases.", "r²SCAN can give a metal moments that are too large, or that the real one lacks, and can choose the wrong order."], "caution": "The crystal's structure or ground state is in some doubt; see the notes after the results.", "values": {"filled_shells": {"Ta 5d": {"electrons_per_atom": 4.1, "centre_eV": -3.65, "lower_mark_eV": -6.0, "upper_mark_eV": -0.8}, "Mn 3d": {"electrons_per_atom": 5.5, "centre_eV": -3.18, "lower_mark_eV": -5.2, "upper_mark_eV": -1.5}, "Co 3d": {"electrons_per_atom": 7.8, "centre_eV": -2.75, "lower_mark_eV": -4.6, "upper_mark_eV": -1.5}, "Ir 5d": {"electrons_per_atom": 8.0, "centre_eV": -4.12, "lower_mark_eV": -6.0, "upper_mark_eV": -1.8}}, "states_at_the_fermi_level_per_eV_per_atom": 0.44, "mean_states_per_eV_per_atom_in_ranges_from_the_fermi_level": {"−1.5 to 0 eV": 0.47, "−0.3 to 0 eV": 0.41, "0 to 0.3 eV": 0.5, "0 to 1.5 eV": 1.0}, "shares_at_the_fermi_level_percent": {"Ta 5d": 41, "Ir 5d": 17, "Mn 3d": 14, "Co 3d": 10, "the rest": 18}, "states_at_the_fermi_level_per_eV_per_atom_of_its_element": {"Ta 5d": 0.71, "Mn 3d": 0.25, "Co 3d": 0.18, "Ir 5d": 0.29}}, "structure": {"cell": {"a": 3.093, "b": 4.349, "c": 4.305}, "sites": [["Ta", "1a", 0, 0, 0], ["Mn", "1g", 0, 0.5, 0.5], ["Co", "1f", 0.5, 0.5, 0], ["Ir", "1d", 0.5, 0, 0.5]], "relaxed_in": "r²SCAN", "starting_structure": "a calculated one from the Alexandria database"}, "ground_state": {"method": "r²SCAN", "program": "our DFT code", "energy_above_hull_meV_per_atom": 63, "magnetic_order": "ferromagnetic"}, "notes_on_the_results": {"notes": ["Within 1.5 eV of the Fermi level the density of states, per eV and atom and averaged over about 0.1 eV, is highest (1.82) at +1.30 eV. Within 1.5 eV of the Fermi level it is lowest (0.25) at −0.55 eV.", "The remaining notes are on the crystal's structure and ground state.", "The crystal's relaxation moved far from the starting structure."]}, "run_times": {"this_property": ["Our DFT code, r²SCAN single point with density of states (4 atoms, 704 k-points, 4,725-point k-mesh for the density of states, spin-polarised): 22 s on 16 vCPUs (AMD EPYC)."]}}